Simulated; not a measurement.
{"formula": "HfCo3Ga2", "space_group": "Cmmm", "property": "magnetocrystalline anisotropy and orbital moments", "method": {"name": "r²SCAN with spin–orbit coupling, in the projected form, by second variation, summed by tetrahedra, without the spins' canting", "program": "dft", "known_error": "On 20 ferromagnetic metals in our tests, given their measured structures and orders, it had the measured easy direction for 16 and the anisotropy constant within a factor of two for 10, but another order can reverse its sign. r²SCAN has no unique form for spins that can tilt. On 60 random magnets with small cells, in the DFT code but with smearing, older PAW data and coarser k-meshes, the spin–orbit part in its multicollinear form, which we trust less, differed from the projected form's by a median of 21%, and had the other sign for 6."}, "notes": ["With so heavy an element, second variation can be a third off a self-consistent result.", "The anisotropy is for 0 K, and includes the dipolar energy. We haven't tested the orbital moments against measurements.", "The remaining notes are on the crystal's structure and ground state.", "r²SCAN puts the magnetic metals Cr, Fe and Co too low in energy beside many of their compounds, so one that has been made can seem unstable, most of all where that element is among its competing phases.", "r²SCAN can give a metal moments that are too large, or that the real one lacks, and can choose the wrong order."], "values": {"anisotropy_constant_MJ_per_m3": 0.2, "anisotropy_energy_meV_per_magnetic_atom": 0.032, "easy_axis": "c", "hard_axis": "b", "direction_is_clear_of_the_k_point_error": false, "orbital_moments_μB": {"spins along c": {"Co1": 0.044, "Co2": 0.048}, "spins along a": {"Co1": 0.047, "Co2": 0.049}}}, "structure": {"cell": {"a": 4.263, "b": 12.77, "c": 5.773}, "sites": [["Hf", "4i", 0, 0.1595, 0], ["Co", "4k", 0, 0, 0.2715], ["Co", "8n", 0, 0.335, 0.2623], ["Ga", "2b", 0.5, 0, 0], ["Ga", "2c", 0.5, 0, 0.5], ["Ga", "4j", 0, 0.1693, 0.5]], "relaxed_in": "r²SCAN", "starting_structure": "a calculated one from the Alexandria database"}, "ground_state": {"method": "r²SCAN", "program": "dft", "energy_above_hull_meV_per_atom": 63, "magnetic_order": "antiferromagnetic"}, "notes_on_the_results": {"notes": ["In the calculated order, spins are opposed in all of the Co1–Co1 pairs at 2.64 Å and in all of the Co2–Co2 pairs at 2.74 Å. An element's sites are numbered as they come in the structure. The real crystal's pattern can be another.", "Spin–orbit coupling is added to the collinear state by second variation. In r²SCAN the spin moments within atomic spheres are Co1 ±1.04, Co2 ±1.11 μB.", "The easiest direction comes out as c. Spins along a cost 0.0324 meV per magnetic atom more, and along b, the hardest, 0.0572. The barrier between the first two is K = 0.198 MJ/m³, to within about 0.109 from the k-points and how they are summed. K is too near its error, so which direction is easier isn't settled.", "In meV per magnetic atom, the energy along a less that along c is made of +0.047 from spin–orbit coupling in second variation with smearing, −0.002 from removing the smearing and −0.013 from the dipolar fields between the atoms (without a sample's shape). Half the change in each element's spin–orbit energy is Hf +0.011, Co +0.031, Ga +0.004. That splits what two elements cause together equally between them, and would add up to the first part if second order were exact.", "Orbital moments are means over a site's atoms, projected on orthogonalised (Löwdin) atomic orbitals, in second variation, and positive where parallel to the atom's spin.", "The dipolar part is summed over the spin density of the run without spin–orbit coupling. It leaves out each atom's field on itself, taking an atom to be all the points that lie nearest to it. With touching spheres as the atoms, it would be −0.012 meV per magnetic atom, in place of −0.013.", "In its projected form, r²SCAN sees the spin density only along the direction that is being tested, so a tilt of the spins away from that direction has no exchange field. Symmetry lets the spins cant when they lie along some of these directions. The projected form leaves out the energy of that canting, which can exceed the whole anisotropy, and reverse its sign.", "The finest k-mesh has 7,776 points. The directions' energies are summed on it by tetrahedra, which have no smearing but converge more slowly with the k-mesh. The density, the spin and orbital moments and the elements' shares have a Gaussian smearing of 0.1 eV. The PAW data and the cutoff, of 561 eV, are the defaults of the DFT code."]}, "run_times": {"this_property": ["r²SCAN single point (12 atoms, 288 k-points, spin-polarised): 25 s on 8 vCPUs (Intel Xeon).", "NumPy and SciPy, dipolar sum over the spin density: 3 s on 8 vCPUs (Intel Xeon).", "r²SCAN single point with force-theorem magnetic anisotropy, continued from the converged state, 2 runs (12 atoms, 288 k-points, spin-polarised): 5.1 min (2,304-point k-mesh for the non-self-consistent bands) and 14 min (7,776-point k-mesh for the non-self-consistent bands) on 8 vCPUs (Intel Xeon).", "Together these used 2.6 vCPU-hours."]}}